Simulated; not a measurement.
{"film": "amorphous InGaZnO₄ of low density (5.24 g/cm³)", "defect": "one added Cl", "series": "Added Cl atoms in amorphous InGaZnO₄ of low density (5.24 g/cm³), from site to site", "method": "Plane-wave PAW DFT in our DFT code, at the one k-point (¼, ¼, ¼) and at the film's own fixed lattice. r²SCAN found the structures, with the middle of a smooth cutoff at 330 eV in the searches and then at 540 eV. HSE06, DD-PBE0 and HISS are single points at those structures, at 510 eV. DD-PBE0 has 1/ε∞ = 0.307 of exact exchange, by the film's calculated ε∞, and HISS is a double range-separated hybrid. An even number of electrons was relaxed without spin, and then tested for a lower magnetic state in r²SCAN, but not in the hybrids. \"HSE06, relaxed\" is no single point, but has each structure converged again in HSE06. At each charge DFT relaxed starting structures about the site. Where a first round of those gave a form of the wanted sort, with an even number of electrons, a learned potential proposed more. The lowest form of that sort was taken, which needn't be the lowest in the cell. Where hops were searched, it then settled, step by step, into any lower minimum that it reaches with its charge kept, either over less than 0.2 eV or, if that minimum is no hop away, by a way no higher than its lowest hop. The film wasn't annealed about it. Only the ion Cl⁻ was searched, between the film's atoms or in the place of an O that it pushes out. The first starts lay within about 3.5 Å of the chosen O, and were followed wherever they relaxed to. A formation energy has the Fermi level at the same method's conduction edge, counts Cl from ½Cl₂ at rest, and has Kumagai and Oba's correction for a charge's images. The edges are from a 2×2×2 mesh through Γ. Electrons that spread over more than a quarter of the atoms are the band's, and give no value. Atoms' charges and spins, lengths and harmonic wavenumbers are r²SCAN's, the last with all but the defect's own atoms held. A free energy adds the ideal gases, those atoms' modes and an O₂'s spin states, less the chosen O's three modes for each O of the film that those atoms include or replace, and no other change in the film's vibrations or edges. To see whether the glass itself had relaxed, each of r²SCAN's forms was undone and relaxed, which can miss a gain. A form one hop away wasn't, and may include one. It's the end of a hop that was recorded, and others may end lower. In, Ga and Zn count as bonded to O, F or N within 2.65, 2.35 and 2.5 Å, and to Cl within 0.35 more. Two anions are bonded within 2.1 Å, or 2.3 with Cl. A metal's count of O leaves out an added O₂. Its bond to O is broken or made if it passes that length by 0.15 Å on both sides. Coordinates are in Å from the middle of the defect's anions, or from the O that has most of a lone hole, as are a form's distances to the chosen site and to other forms. The film's change leaves out any atom that is added or taken out, with its bonds.", "film's_making": "The film is modelled by 8 cubic, periodic and stoichiometric cells of 168 atoms, with no surface and no hydrogen of their own. A learned potential cooled each from a melt, at 10 K/ps from 1,900 to 700 K, in a swollen box that it then released, which left it less dense, with wider voids. r²SCAN relaxed the cells to zero pressure, though a cube keeps a shear stress of about 1 GPa, and aged them: it put a vacancy (neutral, and +2) or a proton at each O, or a hydride beside each metal atom, relaxed, undid that and relaxed again, and kept any form that was over 0.04 eV lower with no O–O or metal–metal bond. A wider search can still find lower ones. A sputtered or ALD film isn't made so, and its structure may differ.", "known_errors": "At 30 sites of ten such defects in three compositions, r²SCAN's search was repeated with up to twice the starts and other random shakes. Of their 55 forms, 51 kept their energy within 0.05 eV. The other four differed by 0.3 to 0.5 eV (20 to 35% of r²SCAN's mean gap), two each way, so a search can miss a lower form. In cells four times as large, relaxed again in r²SCAN at the lower cutoff and with no new search, 55 formation energies moved by 0.13 eV, and 39 levels by 0.12 (root mean squares; both about 9% of that gap). Those of charged added O, of two holes and of two trapped electrons moved by up to 0.5. At the same structures, 16 r²SCAN levels differed in VASP by 0.04 eV, and 47 formation energies by 0.08 (root mean squares; 3 and 6% of that gap).", "lab_check": "No energy or level of this defect in an amorphous film was compared with a measurement, so those and their trends with composition are unchecked. In crystals, the enthalpies of making ZnCl₂, GaCl₃ and InCl₃ from their metals' oxides and Cl₂, with O₂ given off, were compared with measured ones, at 298 K and with r²SCAN's harmonic modes. HSE06's were 0.06 eV off for each Cl (a root mean square; 25% of these small enthalpies), within our bar of 0.2 eV, r²SCAN's 28%, DD-PBE0's 24% and HISS's 9%. HSE06's changes between metals were off by 12% of the measured changes, within our bar of 50%. None has dispersion, which would lower these open crystals, so errors may cancel there. HSE06's gap of amorphous InGaZnO₄ is 21% under measured ones, and DD-PBE0's and HISS's are 8 to 9% over.", "cell": {"atoms": "In24 Ga24 Zn24 O96", "side_Å": 13.19, "film's_density_g/cm³": 5.24}, "site": "cell 5, site 151, an O that was chosen at random, apart from its cell's others", "cell's_gap_eV": {"r²SCAN": 1.35, "HSE06": 2.49, "DD-PBE0": 3.74, "HISS": 3.38, "HSE06, relaxed": 2.54}, "calculated_static_permittivity_in_the_correction": 10.0, "charges": [{"charge": "−1", "starting_structures": "45", "it_is": "a chloride ion", "its_anions": [{"atom": "Cl", "its_metals_(and_how_many_O_each_has)": "In at 2.60 Å (5 O)", "Bader_charge_e": -0.71}], "from_the_chosen_site_Å": 5.86, "film's_change": {"furthest_move": "O by 0.35 Å"}, "atoms_within_3.5_Å_xyz": "Cl 0.00 0.00 0.00; In -0.60 -2.28 -1.11; Ga -1.68 1.99 0.92; Zn -2.08 0.73 -1.96; O -1.72 2.34 -0.86; O -1.30 -0.94 -2.58; O 0.23 -0.77 2.96; O -0.20 2.41 1.91; O 2.75 0.23 -1.39; O -2.59 0.50 1.69; In 1.13 1.11 2.77; O -0.31 -3.09 0.94; O 1.38 -2.51 -1.53; Ga 2.76 -1.52 -0.89; O 2.76 -1.66 1.00", "its_own_atoms'_wavenumbers_cm⁻¹": [219, 166, 138], "formation_energy_eV": {"r²SCAN": -1.31, "HSE06": -1.18, "DD-PBE0": -1.76, "HISS": -1.69, "HSE06, relaxed": -1.2}, "of_which_the_images'_correction_in_r²SCAN_eV": 0.15, "to_add_for_a_free_energy_eV": {"against": "1 bar of Cl₂", "100 °C": 0.33}}], "notes": ["At charge −1, this is the form into which it settled while its hops were searched, 0.31 eV under the first search's lowest in r²SCAN."], "note_on_the_runs": "A run of rough relaxations has up to four, with the time of all and the steps of the longest.", "run_times": ["rough r²SCAN relaxations of a search, in our DFT code, 14 runs (168 to 169 atoms): 84 to 1,085 s each on 4 vCPUs (AMD EPYC, Intel Xeon).", "relaxations with a learned potential, and not DFT (169 atoms): 8 s on one shared H100.", "r²SCAN relaxation and single point, in our DFT code, 3 runs (168 to 169 atoms): 171 to 309 s each on 8 vCPUs (AMD EPYC, Intel Xeon).", "single points in HSE06, DD-PBE0, HISS, with the search for lower states, in our DFT code, 2 runs (169 atoms): 42 to 45 s each on one H100.", "HSE06 relaxation and single point, in our DFT code, 2 runs (169 atoms): 27 to 28 s each on one H100.", "r²SCAN force constants by finite differences, in our DFT code, 3 runs (168 to 169 atoms): 213 to 340 s each on 8 vCPUs (AMD EPYC).", "the molecule Cl₂ in each method, with its modes, in our DFT code (2 atoms): 120 s on 8 vCPUs (AMD EPYC).", "rough r²SCAN relaxations of a search, in our DFT code (168 atoms): 62 s on 8 vCPUs (AMD EPYC).", "single points in HSE06, DD-PBE0, HISS, with the search for lower states, in our DFT code (168 atoms): 46 s on one H200.", "HSE06 relaxation and single point, in our DFT code (168 atoms): 27 s on one H200.", "single points in r²SCAN, HSE06, DD-PBE0, HISS, with the search for lower states, in our DFT code (168 atoms): 127 s on one H200.", "single points in HSE06, with the search for lower states, in our DFT code (168 atoms): 38 s on one H200."]}